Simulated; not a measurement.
{"formula": "Y6CuAl5", "space_group": "Cmmm", "property": "plasma frequency and Fermi velocity", "method": {"name": "r²SCAN", "program": "The DFT code and BoltzTraP2 26.3.1", "known_error": "In our tests on 28 metals, its plasma frequencies missed the measured ones by 13% in the median and were mostly too high, most of all in the magnets Fe and FeSn, at 1.7 and 2.6 times the measured."}, "notes": ["BoltzTraP2 interpolated the bands from 847 irreducible k-points. The sums over the Fermi surface are at 300 K, without spin–orbit coupling. The plasma frequency is Drude's, unscreened. All electrons are taken to have one mean free path λ, which isn't calculated. Correlations that make electrons heavier are left out."], "values": {"plasma_frequency_eV": 2.92, "rms_fermi_velocity_1e5_m_per_s": 4.19, "resistivity_times_mean_free_path_1e-16_ohm_m2": 25.6, "lowest_plasma_frequency_eV": 2.77, "highest_plasma_frequency_eV": 3.0, "resistivity_times_mean_free_path_along_best_axis_1e-16_ohm_m2": 23.6, "resistivity_times_mean_free_path_along_worst_axis_1e-16_ohm_m2": 29.4}, "structure": {"cell": {"a": 5.072, "b": 15.216, "c": 7.189}, "sites": [["Y", "4k", 0, 0, 0.2437], ["Y", "8n", 0, 0.3367, 0.2466], ["Cu", "2b", 0.5, 0, 0], ["Al", "2c", 0.5, 0, 0.5], ["Al", "4i", 0, 0.1669, 0], ["Al", "4j", 0, 0.1685, 0.5]], "relaxed_in": "r²SCAN", "starting_structure": "a calculated one from the Alexandria database"}, "ground_state": {"method": "r²SCAN", "program": "dft", "energy_above_hull_meV_per_atom": 48, "magnetic_order": "none"}, "notes_on_the_results": {"notes": ["The plasma frequency is 3.00 eV along b, 2.99 along a and 2.77 along c, with a root mean square of 2.92. On their own k-mesh, these sums have 0.43 states per eV and atom at the Fermi level.", "The resistivity times λ is 23.6 × 10⁻¹⁶ Ω m² along a, 24.5 along b and 29.4 along c, with a harmonic mean of 25.6."]}, "run_times": {"this_property": ["r²SCAN single point with band energies, 7 runs (12 atoms, 160 k-points): from 11 s (bands at 60 k-points) to 24 s (bands at 335 k-points) on 16 vCPUs (AMD EPYC), summing to 2.0 min.", "BoltzTraP2, band interpolation and Boltzmann transport, 4 runs (12 atoms, 7 bands): from 3 s (60 irreducible k-points) to 6 s (847 irreducible k-points) on 4 vCPUs (AMD EPYC), summing to 16 s.", "Together these used 33 vCPU-minutes."]}}